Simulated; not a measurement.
{"formula": "K2MnHf2Te6", "space_group": "C2/m", "property": "altermagnetism and spin splitting", "method": {"name": "r²SCAN+rVV10", "program": "dft", "known_error": "Its classing of a given order agreed with a second analysis for all 137 antiferromagnets in our tests, so it is as sure as the calculated order and structure."}, "notes": ["These values belong to the calculated collinear order, which may well not be the real one, and another order would have others.", "The values leave out spin–orbit coupling.", "The remaining notes are on the crystal's structure and ground state.", "Without a U, the gap in r²SCAN+rVV10 of a compound with moments on an open d shell can be several times too narrow.", "With spin–orbit coupling a gap in r²SCAN+rVV10 is usually too narrow, so it needn't be nearer the real one than the gap without.", "r²SCAN+rVV10 can choose the wrong magnetic order, or give one to a crystal that really has none."], "caution": "The crystal's structure or ground state is in some doubt; see the notes after the results.", "structure": {"cell": {"a": 7.18, "b": 12.446, "c": 8.594, "beta": 106.08}, "sites": [["K", "4g", 0, 0.1648, 0], ["Mn", "2c", 0, 0, 0.5], ["Hf", "4h", 0, 0.332, 0.5], ["Te", "4i", 0.2749, 0, 0.3012], ["Te", "8j", 0.2353, 0.1667, 0.6991]], "relaxed_in": "r²SCAN+rVV10", "starting_structure": "a calculated one from the Alexandria database"}, "values": {"is_altermagnet": false, "largest_spin_moment_within_a_sphere_μB": 4.45}, "ground_state": {"method": "r²SCAN+rVV10", "program": "dft", "energy_above_hull_meV_per_atom": 21, "magnetic_order": "antiferromagnetic"}, "notes_on_the_results": {"notes": ["In the calculated order, spins are opposed in 2/3 of the Mn–Mn pairs at 7.18 Å and in all at 8.59 Å. The real crystal's pattern can be another.", "It isn't an altermagnet, since a translation takes one spin's atoms to the other's, which makes the two spins' bands the same at every k-point. None of the orders that were searched is one.", "The remaining notes are on the crystal's structure and ground state.", "The ground state's band edges weren't searched for again with spin–orbit coupling, so its gap with that may be too wide."]}}